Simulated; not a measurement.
{"formula": "ThS", "space_group": "Fm-3m", "property": "plasma frequency and Fermi velocity", "method": {"name": "r²SCAN", "program": "The DFT code and BoltzTraP2 26.3.1", "known_error": "In our tests on 28 metals, its plasma frequencies missed the measured ones by 13% in the median and were mostly too high, most of all in the magnets Fe and FeSn, at 1.7 and 2.6 times the measured."}, "notes": ["BoltzTraP2 interpolated the bands from 897 irreducible k-points. The sums over the Fermi surface are at 300 K, without spin–orbit coupling. The plasma frequency is Drude's, unscreened. All electrons are taken to have one mean free path λ, which isn't calculated. Correlations that make electrons heavier are left out."], "structure": {"cell": {"a": 5.723}, "sites": [["Th", "4a", 0, 0, 0], ["S", "4b", 0.5, 0.5, 0.5]], "relaxed_in": "r²SCAN", "starting_structure": "a measured one from the Crystallography Open Database"}, "values": {"plasma_frequency_eV": 5.76, "rms_fermi_velocity_1e5_m_per_s": 7.0, "resistivity_times_mean_free_path_1e-16_ohm_m2": 10.8}, "ground_state": {"method": "r²SCAN", "program": "dft", "energy_above_hull_meV_per_atom": 0, "magnetic_order": "none"}, "run_times": {"this_property": ["r²SCAN single point with band energies, 7 runs (2 atoms, 1,024 k-points): from 3 s (bands at 72 k-points) to 11 s (bands at 897 k-points) on 4 vCPUs (AMD EPYC), summing to 44 s.", "BoltzTraP2, band interpolation and Boltzmann transport, 4 runs (2 atoms, 3 bands): from 10 s (72 irreducible k-points) to 22 s (897 irreducible k-points) on 4 vCPUs (Intel Xeon), summing to 54 s.", "Together these used 6.5 vCPU-minutes."]}}